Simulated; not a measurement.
{"formula": "Li2AgPb", "space_group": "F-43m", "property": "optical response and colour of a metal", "method": {"name": "r²SCAN", "program": "dft", "known_error": "In our tests on 21 metals, its reflectance near 633 nm missed the measured one by 4 percentage points in the median, but by 19 to 28 in copper, TiN and AuAl₂, and in an earlier test by 38 in VN."}, "notes": ["The spectrum is that of independent particles, without local fields or spin–orbit coupling. The free electrons' damping isn't calculated, but taken as 0.1 eV. The transitions between bands are smeared by 0.1 eV, and their lifetimes, which would smooth peaks and dips, are left out.", "A reflectance is a flat surface's at normal incidence, and the colour is that of its mirror reflection in daylight. They and ε are means over polarisations. The film is free-standing and has that mean ε, and the sunlight is AM1.5G. The sphere is far smaller than the wavelength, and a value for a range is a mean over photon energy. The dip is the lowest clear local minimum from 390 to 750 nm, and its place is only rough.", "r²SCAN puts the filled d bands of Ag too high, so any transitions from them begin too low, in a true metal by some tenths of an eV.", "The lowest plasmon is taken as the first energy at which ε₁ rises through zero with an ε₂ under 2, or under 5 if that zero is sharp. The strongest peak of energy loss can lie far higher."], "caution": "The crystal's structure or ground state is in some doubt; see the notes after the results.", "values": {"unscreened_plasma_energy_of_free_electrons_eV": 6.39, "lowest_plasmon_eV": 2.12, "interband_onset_eV": null, "width_of_clear_window_above_plasmon_eV": 0.0, "reflectance_percent": {"450 nm": 38, "550 nm": 11, "633 nm": 62, "650 nm": 68}, "permittivity_at_633_nm": {"ε1": -3.2, "ε2": 2.1}, "dip_in_reflectance": {"wavelength_nm": 570, "reflectance_percent": 8}, "interband_ε2": {"0.5 eV": 17, "0.75 eV": 11, "1 eV": 18, "1.25 eV": 7.3, "1.5 eV": 3.7, "2 eV": 1.5, "3 eV": 15, "5 eV": 5.2}, "plasmonic_quality_−ε1/ε2_at_633_nm": 1.5, "colour_CIELAB": {"L*": 55, "a*": 41, "b*": -20, "C*": 46}, "sunlight_absorbed_by_an_opaque_piece_percent": 35, "daylight_through_a_10_nm_film_percent": 75, "absorption_of_a_small_sphere_in_water_um2_per_um3": {"400 to 700 nm": 24, "700 to 1350 nm": 5.6}, "mean_interband_ε2_from_800_to_2500_nm": 11}, "structure": {"cell": {"a": 6.69}, "sites": [["Li", "4a", 0, 0, 0], ["Li", "4c", 0.25, 0.25, 0.25], ["Ag", "4b", 0.5, 0.5, 0.5], ["Pb", "4d", 0.75, 0.75, 0.75]], "relaxed_in": "r²SCAN", "starting_structure": "a measured one from the Crystallography Open Database"}, "ground_state": {"method": "r²SCAN", "program": "dft", "energy_above_hull_meV_per_atom": 0, "magnetic_order": "none"}, "notes_on_the_results": {"notes": ["With the transitions between bands, the lowest plasmon lies at 2.12 eV, where the mean ε₁ rises through zero and ε₂, with the free electrons' part, is 1.7.", "Up to 8 eV, the mean ε₂ of the transitions between bands has local peaks of 18 at 1.0 eV, 20 at 3.4 eV and 2.2 at 7.6 eV. It is already over 1 at 0.3 eV, the lowest energy that is looked at, so no onset is given. It is over 1 at the plasmon, so no clear window, in which it would stay under 1, opens there.", "Between 0.5 and 5 eV, a small sphere of it in water absorbs with its most prominent peak at 1.95 eV, where its cross-section for each volume is 96 μm² per μm³ and ε is −3.4 + 2.2i. The sphere's plasmon needs ε₁ near −3.5 and a small ε₂.", "The remaining notes are on the crystal's structure and ground state.", "Learned potentials relaxed some other structures of this formula and put them higher, and DFT didn't calculate them, so one may still be lower."]}, "run_times": {"this_property": ["r²SCAN single point with independent-particle optics (4 atoms, 9×9×9 k-mesh, 23 empty bands): 27 s on 4 vCPUs (AMD EPYC)."]}}